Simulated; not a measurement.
{"formula": "AgAu6Ga", "space_group": "P4/mmm", "property": "plasma frequency and Fermi velocity", "method": {"name": "r²SCAN", "program": "The DFT code and BoltzTraP2 26.3.1", "known_error": "In our tests on 28 metals, its plasma frequencies missed the measured ones by 13% in the median and were mostly too high, most of all in the magnets Fe and FeSn, at 1.7 and 2.6 times the measured."}, "notes": ["BoltzTraP2 interpolated the bands from 918 irreducible k-points. The sums over the Fermi surface are at 300 K, without spin–orbit coupling. The plasma frequency is Drude's, unscreened. All electrons are taken to have one mean free path λ, which isn't calculated. Correlations that make electrons heavier are left out."], "structure": {"cell": {"a": 4.119, "c": 8.145}, "sites": [["Ag", "1a", 0, 0, 0], ["Au", "1c", 0.5, 0.5, 0], ["Au", "1d", 0.5, 0.5, 0.5], ["Au", "4i", 0, 0.5, 0.2542], ["Ga", "1b", 0, 0, 0.5]], "relaxed_in": "r²SCAN", "starting_structure": "a calculated one from the Alexandria database"}, "values": {"plasma_frequency_eV": 7.35, "rms_fermi_velocity_1e5_m_per_s": 10.5, "resistivity_times_mean_free_path_1e-16_ohm_m2": 9.83, "lowest_plasma_frequency_eV": 7.28, "highest_plasma_frequency_eV": 7.39, "resistivity_times_mean_free_path_along_best_axis_1e-16_ohm_m2": 9.69, "resistivity_times_mean_free_path_along_worst_axis_1e-16_ohm_m2": 10.1}, "ground_state": {"method": "r²SCAN", "program": "dft", "energy_above_hull_meV_per_atom": 44, "magnetic_order": "none"}, "notes_on_the_results": {"notes": ["The plasma frequency is 7.39 eV in the ab plane and 7.28 along c, with a root mean square of 7.35. On their own k-mesh, these sums have 0.32 states per eV and atom at the Fermi level.", "The resistivity times λ is 9.69 × 10⁻¹⁶ Ω m² in the ab plane and 10.1 along c, with a harmonic mean of 9.83."]}, "run_times": {"this_property": ["r²SCAN single point with band energies, 2 runs (8 atoms, 300 k-points): 27 s (bands at 65 k-points) and 39 s (bands at 147 k-points) on 4 vCPUs (Intel Xeon).", "r²SCAN single point with band energies, 5 runs (8 atoms, 300 k-points): from 7 s (bands at 354 k-points) to 16 s (bands at 320 k-points) on 16 vCPUs, summing to 64 s.", "BoltzTraP2, band interpolation and Boltzmann transport, 4 runs (8 atoms, 5 bands): from 18 s (147 irreducible k-points) to 22 s (354 irreducible k-points) on 4 vCPUs (AMD EPYC), summing to 80 s.", "Together these used 27 vCPU-minutes."]}}